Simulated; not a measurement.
{"formula": "La2TiO5", "space_group": "Pnma", "property": "electronic permittivity and Born charges", "method": {"name": "HSE06 perturbation theory, with the ions held, on the structure from r²SCAN", "program": "dft", "known_error": "In our tests of HSE06 on 19 crystals without moments, the electronic permittivity was typically 2% from the measured one, and at worst 35% too low."}, "notes": ["The indices and the reflectance, at normal incidence, hold well below the gap and above the vibrations, and the polarisability is by Clausius and Mossotti's relation. A single permittivity is a mean over directions, and the single index and the reflectance follow from the mean electronic permittivity. The principal indices are listed lowest first, and the birefringence is their spread.", "Tensors have x along a and y in the plane of a and b, and a Born tensor is that of the atom at its site's listed position, with a row for each direction of the field. An element's sites are numbered in the structure's order.", "The structure's stability wasn't tested in HSE06.", "The remaining notes are on the crystal's structure and ground state.", "In a wide-gap oxide of Ti, V, Nb, Ta, Mo or W, the gap in r²SCAN is typically 0 to 15% below the measured edge of absorption, by our tests."], "values": {"electronic_permittivity": 3.92, "refractive_index": 1.98, "principal_refractive_indices": [1.965, 1.973, 2.0], "birefringence": 0.036, "reflectance_below_the_gap": 0.108, "electronic_polarisability_Å3_per_formula_unit": 14.6, "electronic_permittivity_tensor": [[3.86, 0, 0], [0, 4.0, 0], [0, 0, 3.89]], "born_charges_e": [{"site": "La1", "mean": 4.24, "tensor": [[4.56, 0, -0.26], [0, 4.13, 0], [-0.49, 0, 4.03]]}, {"site": "La2", "mean": 3.95, "tensor": [[3.95, 0, 0.31], [0, 4.12, 0], [-0.05, 0, 3.78]]}, {"site": "Ti", "mean": 4.51, "tensor": [[3.66, 0, 0.25], [0, 5.21, 0], [0.5, 0, 4.66]]}, {"site": "O1", "mean": -2.34, "tensor": [[-3.75, 0, -0.82], [0, -1.91, 0], [-1.01, 0, -1.36]]}, {"site": "O2", "mean": -2.62, "tensor": [[-1.83, 0, -0.11], [0, -2.28, 0], [-0.12, 0, -3.74]]}, {"site": "O3", "mean": -2.52, "tensor": [[-1.6, 0, 0.02], [0, -4.17, 0], [0.15, 0, -1.81]]}, {"site": "O4", "mean": -2.62, "tensor": [[-2.42, 0, 0.4], [0, -2.58, 0], [0.36, 0, -2.87]]}, {"site": "O5", "mean": -2.6, "tensor": [[-2.58, 0, -0.12], [0, -2.52, 0], [-0.43, 0, -2.68]]}]}, "structure": {"cell": {"a": 11.037, "b": 3.929, "c": 11.432}, "sites": [["La", "4c", 0.096, 0.25, 0.2157], ["La", "4c", 0.1364, 0.25, 0.5607], ["Ti", "4c", 0.1934, 0.25, 0.8722], ["O", "4c", 0.0384, 0.25, 0.83], ["O", "4c", 0.2264, 0.25, 0.0337], ["O", "4c", 0.2618, 0.25, 0.3758], ["O", "4c", 0.281, 0.25, 0.7298], ["O", "4c", 0.4915, 0.25, 0.102]], "relaxed_in": "r²SCAN", "starting_structure": "a measured one from the Crystallography Open Database"}, "ground_state": {"method": "r²SCAN", "program": "dft", "energy_above_hull_meV_per_atom": 0, "magnetic_order": "none"}, "run_times": {"this_property": ["HSE06 single point (32 atoms, 6 k-points): 1.7 min on 16 vCPUs (Intel Xeon).", "HSE06 DFPT permittivity and Born charges with their ground state (32 atoms, 6 k-points): 6.8 min on 16 vCPUs (AMD EPYC).", "Together these used 2.3 vCPU-hours."]}}